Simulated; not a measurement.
{"formula": "RhPtAg", "space_group": "P4/nmm", "property": "optical response and colour of a metal", "method": {"name": "r²SCAN", "program": "dft", "known_error": "In our tests on 21 metals, its reflectance near 633 nm missed the measured one by 4 percentage points in the median, but by 19 to 28 in copper, TiN and AuAl₂, and in an earlier test by 38 in VN."}, "notes": ["The spectrum is that of independent particles, without local fields or spin–orbit coupling. The free electrons' damping isn't calculated, but taken as 0.1 eV. The transitions between bands are smeared by 0.1 eV, and their lifetimes, which would smooth peaks and dips, are left out.", "A reflectance is a flat surface's at normal incidence, and the colour is that of its mirror reflection in daylight. They and ε are means over polarisations. The film is free-standing and has that mean ε, and the sunlight is AM1.5G. The sphere is far smaller than the wavelength, and a value for a range is a mean over photon energy. The dip is the lowest clear local minimum from 390 to 750 nm, and its place is only rough.", "r²SCAN puts the filled d bands of Ag too high, so any transitions from them begin too low, in a true metal by some tenths of an eV.", "The lowest plasmon is taken as the first energy at which ε₁ rises through zero with an ε₂ under 2, or under 5 if that zero is sharp. The strongest peak of energy loss can lie far higher. Over 8 eV ε₁ often grazes zero, so the plasmon can be many eV wide, and another zero could have counted. Its energy hasn't been tested against measurement."], "values": {"unscreened_plasma_energy_of_free_electrons_eV": 5.95, "least_unscreened_plasma_energy_over_polarisations_eV": 4.66, "polarisation_of_plasmon_and_onset": "across c", "lowest_plasmon_eV": 22.38, "interband_onset_eV": null, "reflectance_percent": {"450 nm": 66, "550 nm": 75, "633 nm": 74, "650 nm": 75}, "permittivity_at_633_nm": {"ε1": -20, "ε2": 25}, "dip_in_reflectance": {"wavelength_nm": 430, "reflectance_percent": 64}, "interband_ε2": {"0.5 eV": 149, "0.75 eV": 91, "1 eV": 65, "1.25 eV": 54, "1.5 eV": 40, "2 eV": 24, "3 eV": 14, "5 eV": 3.8}, "plasmonic_quality_−ε1/ε2_at_633_nm": 0.8, "colour_CIELAB": {"L*": 89, "a*": -3, "b*": 5, "C*": 6}, "sunlight_absorbed_by_an_opaque_piece_percent": 24, "daylight_through_a_10_nm_film_percent": 16, "width_of_hyperbolic_range_eV": 0.0, "absorption_of_a_small_sphere_in_water_um2_per_um3": {"400 to 700 nm": 11, "700 to 1350 nm": 2.2}, "mean_interband_ε2_from_800_to_2500_nm": 73}, "structure": {"origin_choice": 2, "cell": {"a": 2.754, "c": 12.114}, "sites": [["Rh", "2c", 0.25, 0.25, 0.0742], ["Pt", "2c", 0.25, 0.25, 0.767], ["Ag", "2c", 0.25, 0.25, 0.4098]], "relaxed_in": "r²SCAN", "starting_structure": "a calculated one from the Alexandria database"}, "ground_state": {"method": "r²SCAN", "program": "dft", "energy_above_hull_meV_per_atom": 33, "magnetic_order": "none"}, "notes_on_the_results": {"notes": ["The free electrons' plasma energy is 5.95 eV (6.5 across c and 4.7 along c). The plasmon is given for light polarised across c, where the crystal conducts best. That polarisation's ε₁ first rises through zero at 8.10 eV, but with an ε₂ of 2.4 that is too damped to count as a plasmon. With such a loss a zero counts only if its width is under a fifth of its energy, and this one's width is 3.97 eV. The lowest zero that is sharp, or has little loss, is the plasmon at 22.38 eV.", "For light polarised across c, the ε₂ of the transitions between bands is already over 1 at 0.3 eV, the lowest energy that is looked at, so no onset is given. A clear window, in which it stays under 1 just above the plasmon, is looked for only where the plasmon lies under 5 eV.", "The absorption of a small sphere of it in water has no strong, clear peak between 0.5 and 5 eV, but rises to 141 μm² per μm³ by 5 eV. The sphere's plasmon needs ε₁ near −3.5 and a small ε₂.", "From 7.55 eV to 8 eV, the highest that is looked at, ε₁ is negative for one polarisation and positive for another. But to count as hyperbolic it has to be larger in size than ε₂ in both, and no such range is 0.05 eV wide. Within that stretch it comes nearest at 7.85 eV, where ε is −0.26 + 2.5i across c and 0.25 + 2.4i along c."]}, "run_times": {"this_property": ["r²SCAN single point with independent-particle optics (6 atoms, 676 k-points, 338-point k-mesh for the optics, 106 bands, k·p interpolation between the k-points): 80 s on 4 vCPUs (AMD EPYC)."]}}